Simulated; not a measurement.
{"material": "Cd(0001) on Pd₂Si(11−21) (Fe₂P structure)", "family": "metal films on silicides and a germanide", "design": {"metal": "Cd(0001)", "substrate": "Pd2Si(11-21)"}, "interface": "Cd(0001) on Pd₂Si(11−21) (Fe₂P structure)", "metal_structure": "hcp", "model": "A clean film on a clean face, at 0 K. It is strained to a common cell with at least six of its atoms to a layer, and never to a smaller one or a multiple of that, even where the two lattices match, so it usually meets the face at many different sites. The work of adhesion is the work to part them, or twice the metal's surface energy if that is less. The contact angle follows from it by the Young–Dupré equation.", "method": "r²SCAN+rVV10 with PAW at 450 eV, in the DFT code. The learned potential PET-MAD searched for the face's reconstruction and the film's placing, and DFT relaxed the lowest that it found, with the ceramic's lower half held and the film's outer layers rigid. There is no dipole correction. Each material's crystal and surface energy, and an insulator's band edges, were calculated once beforehand, and aren't among this design's timed runs.", "check_against_measurements": {"summary": "No measurement of wetting was found for these crystals, so the values are unchecked. On insulating oxides and halides, the same method's changes were 0.73 J/m² off, against 0.84 for predicting none.", "properties": {}}, "known_limit": "The work to part is the strained film's, while the metal's surface energy is the unstrained one. The contact angle, the cap on the work of adhesion and any interface energy therefore mix the two, and may be biased where the strain changes the film's area by over 5%, as it does in this cell. The size of that bias wasn't calculated.", "work_of_adhesion_J_per_m2": 0.92, "work_to_part_J_per_m2": 1.77, "work_to_part_before_sides_relax_J_per_m2": 2.11, "work_to_part_by_PET_MAD_J_per_m2": 1.47, "given_back_as_sides_relax_J_per_m2": {"film": 0.23, "ceramic": 0.12}, "contact_angle_degrees": 0, "metal_surface_energy_J_per_m2": 0.46, "ceramic_surface_energy_mean_of_both_faces_J_per_m2": 1.76, "first_layer_above_highest_ceramic_atom_angstrom": 2.14, "first_layer_to_nearest_ceramic_atom": {"Cd–Si": {"least_angstrom": 2.87, "mean_angstrom": 3.39, "film_atoms": 15, "film_atoms_near_the_least": 7, "near_means_within_angstrom": 0.35}, "Cd–Pd": {"least_angstrom": 2.74, "mean_angstrom": 3.06, "film_atoms": 15, "film_atoms_near_the_least": 12, "near_means_within_angstrom": 0.35}}, "in_the_top_angstrom_of_a_cell_of_the_bare_face": "3 Si and 6 Pd", "area_angstrom2": 106.2, "film_principal_strains": [-0.0056, -0.0669], "angle_as_laid_between_film_shortest_in_plane_bond_and_face_shortest_repeat_degrees": 0.0, "k_mesh": [4, 2, 1], "crystals": ["Pd₂Si is indexed in P-62m, with a = 6.460 Å, c = 3.479 Å, as DFT relaxed it. It started from the Crystallography Open Database's entry 9017376, which PET-MAD relaxed first."], "structure_relaxed_by_PET_MAD": {"cell_angstrom": [[-1.195, 7.239, 0.0], [-14.675, 0.0, 0.0], [0.0, 0.0, 30.616]], "elements": ["Si", "Si", "Pd", "Pd", "Pd", "Pd", "Pd", "Pd", "Pd", "Pd", "Pd", "Pd", "Pd", "Pd", "Si", "Si", "Si", "Si", "Si", "Si", "Pd", "Pd", "Pd", "Pd", "Pd", "Pd", "Pd", "Pd", "Pd", "Pd", "Pd", "Pd", "Si", "Si", "Si", "Si", "Si", "Si", "Pd", "Pd", "Pd", "Pd", "Pd", "Pd", "Pd", "Pd", "Pd", "Pd", "Pd", "Pd", "Si", "Si", "Si", "Si", "Si", "Si", "Pd", "Pd", "Pd", "Pd", "Pd", "Pd", "Pd", "Pd", "Pd", "Pd", "Pd", "Pd", "Si", "Si", "Si", "Si", "Cd", "Cd", "Cd", "Cd", "Cd", "Cd", "Cd", "Cd", "Cd", "Cd", "Cd", "Cd", "Cd", "Cd", "Cd", "Cd", "Cd", "Cd", "Cd", "Cd", "Cd", "Cd", "Cd", "Cd", "Cd", "Cd", "Cd", "Cd", "Cd", "Cd", "Cd", "Cd", "Cd", "Cd", "Cd", "Cd", "Cd", "Cd", "Cd", "Cd", "Cd", "Cd", "Cd", "Cd", "Cd", "Cd", "Cd", "Cd", "Cd", "Cd", "Cd", "Cd", "Cd", "Cd", "Cd", "Cd", "Cd", "Cd", "Cd", "Cd"], "positions_angstrom": [[-2.716, 5.429, 5.525], [-10.053, 5.429, 5.525], [-1.208, 7.215, 5.5], [-8.545, 7.215, 5.5], [-5.595, 2.074, 5.972], [-12.932, 2.074, 5.972], [-5.034, 4.941, 5.963], [-12.371, 4.941, 5.963], [-2.824, 3.063, 5.966], [-10.161, 3.063, 5.966], [-2.591, 0.247, 6.527], [-9.928, 0.247, 6.527], [-7.85, 4.726, 6.533], [-15.187, 4.726, 6.533], [-0.731, 2.037, 6.469], [-8.068, 2.037, 6.469], [-6.381, 6.849, 6.421], [-13.719, 6.849, 6.421], [-4.485, 3.353, 7.716], [-11.822, 3.353, 7.716], [-2.925, 5.198, 7.933], [-10.262, 5.198, 7.933], [-7.305, 0.107, 8.315], [-14.642, 0.107, 8.315], [-6.812, 2.895, 8.343], [-14.149, 2.895, 8.343], [-4.584, 0.98, 8.31], [-11.921, 0.98, 8.31], [-2.254, 2.586, 8.727], [-9.591, 2.586, 8.727], [-5.613, 5.437, 8.727], [-12.95, 5.437, 8.727], [-3.669, 7.206, 8.978], [-11.006, 7.206, 8.978], [-0.825, 4.793, 8.978], [-8.162, 4.793, 8.978], [-6.208, 1.388, 10.164], [-13.543, 1.348, 10.158], [-4.616, 3.26, 10.23], [-11.925, 3.22, 10.221], [-2.83, 5.342, 10.795], [-10.173, 5.364, 10.775], [-1.161, 0.862, 10.899], [-8.516, 0.912, 10.859], [-7.477, 6.27, 10.71], [-14.828, 6.22, 10.74], [-7.326, 3.445, 11.114], [-14.631, 3.394, 11.111], [-3.928, 0.598, 10.975], [-11.281, 0.494, 10.939], [-5.302, 5.337, 11.335], [-12.648, 5.265, 11.336], [-2.446, 2.887, 11.17], [-9.791, 2.923, 11.274], [-1.676, 6.485, 12.761], [-9.009, 6.537, 12.694], [-6.049, 1.196, 12.714], [-13.42, 1.071, 12.736], [-4.732, 3.634, 13.157], [-12.026, 3.506, 13.091], [-4.072, 6.39, 13.199], [-11.39, 6.325, 13.224], [-1.912, 4.042, 13.201], [-9.29, 4.154, 13.277], [-6.856, 5.598, 13.319], [-14.16, 5.482, 13.347], [-1.309, 1.319, 13.912], [-8.658, 1.411, 13.72], [-7.054, 3.22, 13.58], [-14.387, 3.091, 13.558], [-3.603, 1.529, 13.191], [-11.0, 1.352, 13.141], [-11.82, 9.912, 15.583], [-10.71, 7.221, 15.941], [-10.384, 12.216, 16.686], [-14.645, 9.691, 16.893], [-13.733, 7.441, 15.353], [-13.48, 12.128, 15.546], [-17.904, 9.697, 16.673], [-16.431, 7.283, 16.409], [-16.397, 11.979, 15.834], [-20.838, 9.598, 16.87], [-19.405, 7.362, 15.778], [-19.298, 11.966, 15.43], [-23.708, 9.692, 16.361], [-22.352, 7.347, 15.385], [-22.145, 12.056, 15.886], [-13.392, 10.042, 19.687], [-12.201, 7.712, 18.468], [-11.983, 12.606, 19.6], [-16.334, 10.051, 19.556], [-14.938, 7.437, 19.55], [-14.705, 12.373, 18.435], [-19.295, 10.13, 19.64], [-17.918, 7.534, 19.341], [-17.726, 12.376, 18.594], [-22.282, 9.999, 19.601], [-20.808, 7.559, 19.402], [-20.7, 12.417, 18.442], [-10.549, 10.035, 19.106], [-23.745, 7.58, 18.584], [-23.624, 12.469, 19.526], [-11.98, 9.318, 22.33], [-10.603, 6.905, 22.33], [-10.422, 11.731, 22.33], [-14.915, 9.318, 22.33], [-13.538, 6.905, 22.33], [-13.356, 11.731, 22.33], [-17.85, 9.318, 22.33], [-16.473, 6.905, 22.33], [-16.291, 11.731, 22.33], [-20.785, 9.318, 22.33], [-19.408, 6.905, 22.33], [-19.226, 11.731, 22.33], [-23.72, 9.318, 22.33], [-22.343, 6.905, 22.33], [-22.161, 11.731, 22.33], [-13.417, 10.122, 25.116], [-12.04, 7.709, 25.116], [-11.859, 12.535, 25.116], [-16.352, 10.122, 25.116], [-14.975, 7.709, 25.116], [-14.794, 12.535, 25.116], [-19.287, 10.122, 25.116], [-17.91, 7.709, 25.116], [-17.728, 12.535, 25.116], [-22.222, 10.122, 25.116], [-20.845, 7.709, 25.116], [-20.663, 12.535, 25.116], [-10.482, 10.122, 25.116], [-23.78, 7.709, 25.116], [-23.598, 12.535, 25.116]]}, "structure_relaxed_by_DFT": {"cell_angstrom": [[-1.195, 7.239, 0.0], [-14.675, 0.0, 0.0], [0.0, 0.0, 30.616]], "elements": ["Si", "Si", "Pd", "Pd", "Pd", "Pd", "Pd", "Pd", "Pd", "Pd", "Pd", "Pd", "Pd", "Pd", "Si", "Si", "Si", "Si", "Si", "Si", "Pd", "Pd", "Pd", "Pd", "Pd", "Pd", "Pd", "Pd", "Pd", "Pd", "Pd", "Pd", "Si", "Si", "Si", "Si", "Si", "Si", "Pd", "Pd", "Pd", "Pd", "Pd", "Pd", "Pd", "Pd", "Pd", "Pd", "Pd", "Pd", "Si", "Si", "Si", "Si", "Si", "Si", "Pd", "Pd", "Pd", "Pd", "Pd", "Pd", "Pd", "Pd", "Pd", "Pd", "Pd", "Pd", "Si", "Si", "Si", "Si", "Cd", "Cd", "Cd", "Cd", "Cd", "Cd", "Cd", "Cd", "Cd", "Cd", "Cd", "Cd", "Cd", "Cd", "Cd", "Cd", "Cd", "Cd", "Cd", "Cd", "Cd", "Cd", "Cd", "Cd", "Cd", "Cd", "Cd", "Cd", "Cd", "Cd", "Cd", "Cd", "Cd", "Cd", "Cd", "Cd", "Cd", "Cd", "Cd", "Cd", "Cd", "Cd", "Cd", "Cd", "Cd", "Cd", "Cd", "Cd", "Cd", "Cd", "Cd", "Cd", "Cd", "Cd", "Cd", "Cd", "Cd", "Cd", "Cd", "Cd"], "positions_angstrom": [[-2.716, 5.429, 5.525], [-10.053, 5.429, 5.525], [-1.208, 7.215, 5.5], [-8.545, 7.215, 5.5], [-5.595, 2.074, 5.972], [-12.932, 2.074, 5.972], [-5.034, 4.941, 5.963], [-12.371, 4.941, 5.963], [-2.824, 3.063, 5.966], [-10.161, 3.063, 5.966], [-2.591, 0.247, 6.527], [-9.928, 0.247, 6.527], [-7.85, 4.726, 6.533], [-15.187, 4.726, 6.533], [-0.731, 2.037, 6.469], [-8.068, 2.037, 6.469], [-6.381, 6.849, 6.421], [-13.719, 6.849, 6.421], [-4.485, 3.353, 7.716], [-11.822, 3.353, 7.716], [-2.925, 5.198, 7.933], [-10.262, 5.198, 7.933], [-7.305, 0.107, 8.315], [-14.642, 0.107, 8.315], [-6.812, 2.895, 8.343], [-14.149, 2.895, 8.343], [-4.584, 0.98, 8.31], [-11.921, 0.98, 8.31], [-2.254, 2.586, 8.727], [-9.591, 2.586, 8.727], [-5.613, 5.437, 8.727], [-12.95, 5.437, 8.727], [-3.669, 7.206, 8.978], [-11.006, 7.206, 8.978], [-0.825, 4.793, 8.978], [-8.162, 4.793, 8.978], [-6.203, 1.362, 10.152], [-13.547, 1.33, 10.139], [-4.583, 3.225, 10.218], [-11.911, 3.198, 10.241], [-2.908, 5.404, 10.797], [-10.313, 5.488, 10.791], [-1.175, 0.912, 10.884], [-8.527, 0.982, 10.865], [-7.542, 6.255, 10.723], [-14.881, 6.209, 10.748], [-7.228, 3.465, 11.113], [-14.599, 3.409, 11.105], [-3.942, 0.486, 10.939], [-11.292, 0.372, 10.887], [-5.354, 5.288, 11.33], [-12.709, 5.225, 11.368], [-2.404, 2.968, 11.132], [-9.68, 3.09, 11.093], [-1.682, 6.534, 12.76], [-9.043, 6.583, 12.717], [-6.05, 1.217, 12.667], [-13.397, 1.14, 12.675], [-4.714, 3.639, 13.133], [-12.032, 3.582, 13.113], [-4.087, 6.398, 13.191], [-11.455, 6.413, 13.281], [-1.897, 4.089, 13.16], [-9.275, 4.177, 13.14], [-6.862, 5.632, 13.32], [-14.179, 5.538, 13.358], [-1.305, 1.352, 13.881], [-8.627, 1.452, 13.75], [-7.035, 3.25, 13.6], [-14.382, 3.132, 13.562], [-3.578, 1.545, 13.079], [-10.892, 1.512, 12.914], [-11.761, 9.969, 15.488], [-10.679, 7.23, 15.93], [-10.409, 12.214, 16.841], [-14.599, 9.673, 16.886], [-13.628, 7.517, 15.248], [-13.481, 12.148, 15.583], [-17.902, 9.688, 16.667], [-16.378, 7.319, 16.311], [-16.381, 11.977, 15.815], [-20.832, 9.612, 16.839], [-19.412, 7.388, 15.717], [-19.306, 11.973, 15.401], [-23.708, 9.726, 16.402], [-22.367, 7.372, 15.374], [-22.164, 12.1, 15.89], [-13.406, 10.003, 19.678], [-12.232, 7.702, 18.366], [-12.009, 12.616, 19.611], [-16.356, 10.035, 19.522], [-14.95, 7.38, 19.518], [-14.711, 12.32, 18.418], [-19.308, 10.149, 19.579], [-17.913, 7.501, 19.361], [-17.75, 12.37, 18.418], [-22.291, 9.995, 19.537], [-20.804, 7.56, 19.464], [-20.728, 12.439, 18.392], [-10.558, 9.996, 19.17], [-23.73, 7.559, 18.489], [-23.641, 12.48, 19.581], [-11.98, 9.323, 22.276], [-10.604, 6.91, 22.276], [-10.422, 11.736, 22.276], [-14.915, 9.323, 22.276], [-13.538, 6.91, 22.276], [-13.357, 11.736, 22.276], [-17.85, 9.323, 22.276], [-16.473, 6.91, 22.276], [-16.292, 11.736, 22.276], [-20.785, 9.323, 22.276], [-19.408, 6.91, 22.276], [-19.226, 11.736, 22.276], [-23.72, 9.323, 22.276], [-22.343, 6.91, 22.276], [-22.161, 11.736, 22.276], [-13.417, 10.127, 25.062], [-12.041, 7.714, 25.062], [-11.859, 12.54, 25.062], [-16.352, 10.127, 25.062], [-14.976, 7.714, 25.062], [-14.794, 12.54, 25.062], [-19.287, 10.127, 25.062], [-17.91, 7.714, 25.062], [-17.729, 12.54, 25.062], [-22.222, 10.127, 25.062], [-20.845, 7.714, 25.062], [-20.664, 12.54, 25.062], [-10.482, 10.127, 25.062], [-23.78, 7.714, 25.062], [-23.598, 12.54, 25.062]]}, "work_of_adhesion_is_capped": "The calculated work to part is larger than the metal's own work of cohesion, so the work of adhesion is the latter. The work to part is the interface's, and a margin of under about 0.1 J/m² doesn't settle which would break first.", "notes_on_the_results": {"warnings": ["The ceramic's top, from which the height is taken, is at its highest Pd, and 0.39 Å above the bare face's. Of the atoms in its outer 1 Å, 4 of 12 Pd have risen by 0.15 to 0.49 Å, 1 of 6 Si has risen by 0.11 Å and 2 of 6 Si have sunk by 0.26 to 0.40 Å. The rest have kept their heights within 0.1 Å.", "In every placing that PET-MAD tried, some atom left its layer, so this interface is not abrupt."]}, "run_times": ["search of a film's placings with PET-MAD (132 atoms): 99 s on 16 vCPUs (Intel Xeon).", "r²SCAN+rVV10 relaxation of a slab, 5 runs (60 to 132 atoms): 185 to 1,298 s each on 16 vCPUs (AMD EPYC, Intel Xeon)."]}